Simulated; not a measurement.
{"formula": "C16H18Cl2N4", "space_group": "P-1", "property": "relaxed structure and formation energy", "method": {"name": "r²SCAN+rVV10", "program": "dft", "known_error": "On molecular and organic crystals with hydrogen in our tests, none with a Hubbard U, it put 14 formation energies 0.1 eV per atom below their measured enthalpies, and made volumes 5% too small, on average. Its competing phases and elements may have used any of our builds. Put on one zero, their energies agreed within 0.13 meV per atom in nine of ten, but about one magnetic run in fifty ended in another state."}, "notes": ["The hull is built from a list of measured and predicted phases of these elements, in the same method. Most of those were relaxed by a learned potential and then loosely by DFT, which in a few left the potential's cell as it was.", "The formation energy leaves out zero-point energy, which matters with so much hydrogen.", "The cohesive energy is relative to free atoms, and not to free molecules.", "An organic compound can lie far above the hull and still keep, since its bonds change only over high barriers.", "The groups are judged by their atoms' distances, and leave out bonds to metals.", "A label such as C1 counts that element's sites, in the structure's order.", "The formation energy is relative to graphite, H₂ molecules, N₂ molecules and Cl₂ molecules.", "Our list of phases has no other structure of this formula, so none was compared.", "In a crystal of molecules, the gap in r²SCAN+rVV10 was typically 35 to 45% narrower than by G₀W₀ in our tests."], "values": {"formation_energy_eV_per_atom": -0.054, "energy_above_hull_meV_per_atom": 263, "cohesive_energy_eV_per_atom": 4.73, "band_gap_eV": 3.13, "gap_is_direct": false, "least_direct_gap_eV": 3.28, "density_g_per_cm3": 1.48, "volume_Å3_per_atom": 9.48, "magnetic_order": "none", "covalent_groups_of_non_metals_per_formula_unit": {"C16H18Cl2N4": 1}, "dimensions_of_bonding": 0, "is_polar": false, "nearest_neighbours_Å": {"C–H": 1.08, "C–N": 1.32, "C–C": 1.39, "C–Cl": 1.74}, "neighbours": {"C1, C2 and C3": "2 H at 1.09 to 1.11 Å (106 to 108° apart), 1 N at 1.46 Å and 1 C at 1.50 to 1.51 Å (N–C–C 110 to 115°)", "C4": "3 C (1 at 1.39, 1 at 1.40 and 1 at 1.50 Å)", "C5": "1 H at 1.09 Å, 1 N at 1.34 Å and 1 C at 1.39 Å (N–C–C 124°)", "C6 and C8": "1 H at 1.08 Å and 2 C at 1.39 to 1.40 Å (C–C–C 117 to 120°)", "C7": "1 N at 1.32 Å, 1 C at 1.39 Å (N–C–C 125°) and 1 Cl at 1.74 Å", "H1, H2, H3, H4, H5, H6, H7, H8 and H9": "1 C at 1.08 to 1.11 Å", "N1": "3 C at 1.46 Å", "N2": "2 C at 1.32 and 1.34 Å (117° apart)", "Cl": "1 C at 1.74 Å"}, "lowest_mixture_of_other_formulas": [{"formula": "C", "share_of_atoms": 0.375}, {"formula": "NH4Cl", "space_group": "P-43m", "share_of_atoms": 0.3, "formation_energy_eV_per_atom": -0.706, "structure_is_from": "the Materials Project"}, {"formula": "NH3", "space_group": "P2_13", "share_of_atoms": 0.2, "formation_energy_eV_per_atom": -0.365, "structure_is_from": "the Materials Project"}, {"formula": "CH4", "space_group": "I-43m", "share_of_atoms": 0.125, "formation_energy_eV_per_atom": -0.258, "structure_is_from": "the Materials Project"}], "energy_above_that_mixture_meV_per_atom": 263}, "measured": ["Measured at 295 K: a = 5.802 Å, b = 6.144 Å, c = 12.473 Å, α = 81.72°, β = 83.78° and γ = 70.31° (Acta Crystallographica E, 2006; COD 2210250). The relaxed volume is 8.3% smaller. In the measured cell, the relaxed fractional coordinates put every atom but H within 0.29 Å of its measured place, and every H within 0.54 Å. A measured place of H is often rough, above all where it was found with X-rays, which hardly see H and put it too near the atom that it is bonded to.", "Measured: volume 9.95 Å³/atom (110 K, diffraction).", "Measured: volume 10.34 Å³/atom (295 K, diffraction)."], "structure": {"cell": {"a": 5.711, "b": 6.075, "c": 11.958, "alpha": 78.42, "beta": 85.33, "gamma": 68.93}, "sites": [["C", "2i", 0.0184, 0.2127, 0.1856], ["C", "2i", 0.2046, 0.7987, 0.9757], ["C", "2i", 0.2229, 0.9575, 0.0547], ["C", "2i", 0.2133, 0.6626, 0.7509], ["C", "2i", 0.2603, 0.43, 0.7349], ["C", "2i", 0.3849, 0.7718, 0.7033], ["C", "2i", 0.3819, 0.5851, 0.3655], ["C", "2i", 0.4077, 0.3529, 0.3563], ["H", "2i", 0.1575, 0.6459, 0.026], ["H", "2i", 0.091, 0.3499, 0.1364], ["H", "2i", 0.1649, 0.0954, 0.2465], ["H", "2i", 0.1342, 0.3346, 0.7708], ["H", "2i", 0.364, 0.8537, 0.1197], ["H", "2i", 0.2845, 0.1011, 0.0041], ["H", "2i", 0.2717, 0.2736, 0.3951], ["H", "2i", 0.3869, 0.7251, 0.9345], ["H", "2i", 0.3587, 0.9533, 0.7121], ["N", "2i", 0.0162, 0.9364, 0.8887], ["N", "2i", 0.4595, 0.3069, 0.6774], ["Cl", "2i", 0.1205, 0.7531, 0.4368]], "relaxed_in": "r²SCAN+rVV10", "before_relaxation": {"source": "a measured one from the Crystallography Open Database", "space_group": "P-1", "cell": {"a": 5.802, "b": 6.144, "c": 12.473, "alpha": 81.72, "beta": 83.78, "gamma": 70.31}, "sites": [["C", "2i", 0.0172, 0.1957, 0.1884], ["C", "2i", 0.1665, 0.783, 0.9786], ["C", "2i", 0.2053, 0.9195, 0.0616], ["C", "2i", 0.2129, 0.6715, 0.7502], ["C", "2i", 0.2649, 0.4394, 0.7389], ["C", "2i", 0.3816, 0.7757, 0.6998], ["C", "2i", 0.3861, 0.5805, 0.3642], ["C", "2i", 0.4156, 0.3503, 0.3583], ["H", "2i", 0.0795, 0.6789, 0.0132], ["H", "2i", 0.0968, 0.304, 0.1516], ["H", "2i", 0.1285, 0.0885, 0.2397], ["H", "2i", 0.1554, 0.3662, 0.773], ["H", "2i", 0.2982, 0.813, 0.1189], ["H", "2i", 0.3001, 0.0172, 0.0278], ["H", "2i", 0.3015, 0.2829, 0.3926], ["H", "2i", 0.3244, 0.6891, 0.9489], ["H", "2i", 0.3564, 0.9314, 0.7057], ["N", "2i", 0.0276, 0.9352, 0.8916], ["N", "2i", 0.4612, 0.312, 0.6826], ["Cl", "2i", 0.1307, 0.7493, 0.4369]]}}, "notes_on_the_results": {"notes": ["DFT reaches this structure both by itself and after a learned potential has taken the relaxation's first steps. No distortion of lower symmetry was looked for, except any that an order of spins or orbitals brings, so the crystal may be unstable against one.", "Its volume ends 8% smaller than in the measured structure from which it began. The calculation leaves out thermal and zero-point expansion.", "The strongest bonds, judged by their lengths, form separate C₁₆H₁₈N₄Cl₂ groups, and the shortest contact between those is H–H at 2.14 Å. Between atoms other than H it is C–N at 3.38 Å.", "No moments survive from a start with parallel spins.", "The band gap is indirect, from a point near k = (0.14, 0.3, 0.43) to the zone-boundary point k = (0.5, 0, 0.5). The least direct gap lies at the zone-boundary point k = (0.5, 0, 0.5). Here k is in the reciprocal axes of the conventional cell."]}, "run_times": {"relaxation_and_ground_state": ["The learned potential PET-MAD, first guess at the structure, which DFT may not use (40 atoms): 28 s on 4 vCPUs (AMD EPYC).", "r²SCAN+rVV10 single point, 2 runs (40 atoms, 24 k-points, spin-polarised): 10 to 11 s each on 16 vCPUs (AMD EPYC).", "r²SCAN+rVV10 relaxation, 5 runs (40 atoms): from 9 s (24 k-points, 2 steps) to 28 s (24 k-points, 16 steps) on 16 vCPUs (AMD EPYC), summing to 88 s.", "r²SCAN+rVV10 single point with band energies, 2 runs (40 atoms, 24 k-points): 9 s (bands at 38 k-points) and 14 s (bands at 108 k-points) on 16 vCPUs (AMD EPYC).", "Together these used 37 vCPU-minutes."]}}